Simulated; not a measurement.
{"step": "acac* + NH3* → Hacac* + NH2*", "abbreviations": {"Hacac": "acetylacetone (enol), C5H8O2", "acac": "acetylacetonate, C5H7O2"}, "face": "Rh(111)", "about": "Part of a network of reactions for the thermal atomic layer deposition of Rh on itself. The slab was cut from the crystal at rev-vdW-DF2's lattice (a = 3.811 Å), and is 6.6 Å thick, with its lowest 50% of atoms held. In rev-vdW-DF2's tests of this slab with Cl, CO and an adatom, a finer k-mesh than the energies' moved an energy of adsorption by up to 0.01 eV (0.6%), a wider cell (where the site was the same) by 0.04 eV (2.1%), and more held layers by 0.06 eV (3.0%), where the percentages are of those energies' mean size. The clean slab has no moment in rev-vdW-DF2, but r²SCAN+rVV10 has a magnetic state that is 3 meV an atom lower, which isn't used.", "method": "Plane-wave PAW DFT in our DFT code. rev-vdW-DF2 made the structures and vibrations, from starts that learned potentials proposed, and r²SCAN+rVV10, optB88-vdW and RPBE are single points on those structures. optB88-vdW is close kin to rev-vdW-DF2, so their agreement shows little, and RPBE has no dispersion, so it binds large fragments too weakly. A star marks what is adsorbed. Each fragment is alone in its cell on a clean face, where a film that grows is crowded and rough. Energies are electronic, with no zero-point energy unless they say so. The slab is Rh64, with its lowest 32 atoms held, in a cell of 1.01 nm² by 25 Å, with a dipole correction. Its k-mesh is 2×2 shifted for structures and 3×3 shifted for energies, which are extrapolated from a Gaussian smearing of 0.2 eV. Each energy had a search for lower electronic states. rev-vdW-DF2's also tested for a magnet, and the other methods have spin only where it found one. Wavenumbers are with the slab held still, so by the reduced mass the stretch of a bond to one of its atoms is too low, by up to about half where that atom is much the lighter. Reactants and products are each at their lowest found, and apart, from runs that aren't among those timed here. Atoms count as bonded within 1.22 times the sum of their covalent radii plus 0.1 Å, and hollows of different stacking aren't told apart.", "search": "The learned potential PET-MAD began 18 scans and 40 guesses with the bonds half made, and refined the lowest, which it also tried at 24 other places. Another learned potential climbed from 32 copies of the lowest tops. DFT tried 2 of the lowest paths, and a lower one may exist. Moves between sites and conformers are taken to be faster than the step. One calculator jumped between all these structures, which is the likely cause of any warning on its trajectory's energy.", "known_errors": ["Against 15 barriers of small molecules on Ru, Rh, Ir and NiAl, derived from measurements (three are those of functionals that match molecular beams, one of them RPBE), the mean absolute error was 0.41 eV (46% of the mean size) in rev-vdW-DF2, 0.50 (55%) in r²SCAN+rVV10, 0.35 (39%) in optB88-vdW and 0.16 (18%) in RPBE. On average rev-vdW-DF2 put the 7 from the gas 0.56 eV (77%) too low, the 5 splittings on the surface 0.29 eV (31%) too low and the 3 recombinations 0.28 eV (22%) too high. In rev-vdW-DF2, 29 differences between them of over 0.2 eV (0.87 on average) were 58% off, and 86% had the right sign. So rev-vdW-DF2 missed our pass mark (0.2 eV and 25%, with differences under 50% off and 85% right in sign). RPBE met it. Trends between faces are barely tested. No measured case had a halogen, a precursor or a large ligand, or was on Mo or a silicide.", "A random 162 steps were searched again on PET-MAD alone, about three times as hard and from another seed. In rev-vdW-DF2 its top was over 0.1 eV lower (about 14% of a typical barrier) in 24, and that much higher in 11. Only 10 of the lower ones were converged saddles that lead to the products, and those were at most 0.5 eV lower.", "As a test of the program alone, VASP made r²SCAN+rVV10 single points on the same structures for 1099 steps of smaller fragments without spin. Its barriers differed from our DFT code's by a mean 0.004 eV (0.6% of their mean size), and by at most 0.03."], "outcome": "The top is a saddle that was converged on DFT's forces, with a negative curvature along its mode. DFT relaxations from its two sides gave the structures before and after it. Those could stop at 0.05 eV/Å, so either may be a shelf and no true minimum.", "top_above_the_reactants_eV": {"rev-vdW-DF2": 0.91, "r²SCAN+rVV10": 0.92, "optB88-vdW": 0.9, "RPBE": 0.97, "range": "0.07 eV, 8% of their mean size (0.02 eV without RPBE)"}, "reaction_energy_eV": {"rev-vdW-DF2": 0.24, "r²SCAN+rVV10": 0.23, "optB88-vdW": 0.29, "RPBE": 0.36, "range": "0.13 eV, 46% of their mean size (0.06 eV without RPBE)", "signs": "agree"}, "rates": {"about": "By transition-state theory, at kT/h over the highest in free energy of the top and the two sides, with no tunnelling, diffusion or count of equivalent paths. Where two fragments meet, a constant is per site, and is to be multiplied by both coverages. The adsorbate's atoms vibrate harmonically on a rigid slab, with imaginary modes and those under 50 cm⁻¹ raised to that, which understates the entropy of what is loosely bound.", "°C": [200, 300, 400], "forward": {"rev-vdW-DF2_zero_point_change_to_the_top_eV": -0.05, "rev-vdW-DF2_prefactor_over_the_top_at_300_°C_per_s": "1.0e+12", "log10_rate_constant_per_s": {"rev-vdW-DF2": [2.9, 4.5, 5.6], "r²SCAN+rVV10": [2.7, 4.4, 5.5], "optB88-vdW": [3.0, 4.6, 5.7], "RPBE": [2.2, 3.9, 5.1], "range": [0.8, 0.7, 0.6], "range_without_RPBE": [0.3, 0.2, 0.2]}}, "backward": {"rev-vdW-DF2_zero_point_change_to_the_top_eV": -0.04, "rev-vdW-DF2_prefactor_over_the_top_at_300_°C_per_s": "2.2e+13", "log10_rate_constant_per_s": {"rev-vdW-DF2": [6.6, 7.8, 8.7], "r²SCAN+rVV10": [6.3, 7.6, 8.5], "optB88-vdW": [7.3, 8.4, 9.2], "RPBE": [7.2, 8.3, 9.1], "range": [1.0, 0.8, 0.7], "range_without_RPBE": [1.0, 0.8, 0.7]}}}, "in_rev-vdW-DF2": {"apart": {"acac*": "C to 1 Rh (×3); O to 2 Rh; O to 1 Rh", "NH3*": "N to 1 Rh", "Hacac*": "C to 1 Rh (×3); O to 1 Rh (×2)", "NH2*": "N to 2 Rh"}, "along_the_path": {"before": {"eV_against_the_top_on_the_structures_mesh": -0.59, "parting_N15–H16_Å": 1.04, "forming_O6–H16_Å": 1.74, "bonded": "C to 1 Rh (×2); O to 1 Rh (×2); N to 1 Rh"}, "top": {"eV_against_the_top_on_the_structures_mesh": 0.0, "parting_N15–H16_Å": 1.76, "forming_O6–H16_Å": 1.02, "bonded": "C to 1 Rh (×2); O to 1 Rh (×2); N to 1 Rh"}, "after": {"eV_against_the_top_on_the_structures_mesh": -0.32, "parting_N15–H16_Å": 2.34, "forming_O6–H16_Å": 0.99, "bonded": "C to 1 Rh (×2); O to 1 Rh (×2); N to 2 Rh"}}, "at_the_top": {"bonds_to_the_slab_Å": {"C5–Rh(s)": [2.12], "O6–Rh(s)": [2.23], "C7–Rh(s)": [2.15], "O14–Rh(s)": [2.09], "N15–Rh(s)": [2.04]}, "own_bonds_Å": {"C1–C5": 1.52, "C5–O6": 1.44, "C5–C7": 1.5, "C7–C9": 1.44, "C9–C10": 1.51, "C9–O14": 1.29}, "bader_charge_e": -0.66, "bader_charges_e": {"C1": 0.02, "C5": 0.35, "O6": -1.03, "C7": -0.1, "C9": 0.73, "C10": 0.01, "O14": -1.07, "N15": -1.04}, "work_function_eV": {"clean": 5.43, "with_it": 4.35}, "d_band_centre_of_the_bonded_atoms_when_clean_eV": -1.77, "largest_move_of_a_slab_atom_Å": 0.13, "wavenumbers_cm-1": "218i 77 93 103 124 151 162 202 208 242 265 289 302 373 425 426 450 481 507 523 579 589 677 773 843 892 923 974 981 989 1014 1060 1134 1170 1334 1336 1353 1371 1397 1407 1417 1424 1431 1454 2706 2894 2919 2974 2993 3004 3038 3039 3307 3421", "structure_Å": "C1 0.00 0.00 3.09; H2 -0.41 -0.15 4.11; H3 0.97 -0.51 3.02; H4 0.16 1.07 2.93; C5 -0.97 -0.57 2.07; O6 -2.26 0.07 2.17; C7 -1.29 -2.03 2.16; H8 -2.26 -2.23 2.64; C9 -0.28 -3.02 2.40; C10 -0.63 -4.26 3.18; H11 -0.27 -4.12 4.22; H12 -1.71 -4.46 3.19; H13 -0.10 -5.14 2.77; O14 0.97 -2.83 2.13; N15 -2.01 2.81 1.91; H16 -2.11 1.08 2.23; H17 -2.96 3.07 2.21; H18 -1.33 3.40 2.40; Rh(s) -0.22 -0.21 0.12; Rh(s) -2.91 -0.19 0.05; Rh(s) -1.53 -2.58 0.10; Rh(s) 1.19 -2.55 0.07; Rh(s) -1.55 2.16 0.03"}}, "run_times": ["a search for a fragment's poses with the learned potential PET-MAD (78 atoms): 331 s on 16 vCPUs (AMD EPYC).", "a search for a step's saddles with the learned potential PET-MAD (82 atoms): 1,365 s on 16 vCPUs (AMD EPYC).", "rev-vdW-DF2 search for a saddle and its ends in our DFT code, with the learned potential PET-MAD choosing the steps (82 atoms): 465 s on 16 vCPUs (AMD EPYC).", "rev-vdW-DF2 relaxation of a slab in our DFT code (64 atoms): 27 s on 16 vCPUs (AMD EPYC).", "rev-vdW-DF2 single point on a slab in our DFT code, with a search for lower electronic states, 3 runs (64 to 82 atoms): 18 to 267 s each on 16 vCPUs (AMD EPYC).", "r²SCAN+rVV10 single point on a slab in our DFT code, with a search for lower electronic states, 2 runs (64 to 82 atoms): 101 to 129 s each on 16 vCPUs (AMD EPYC).", "optB88-vdW single point on a slab in our DFT code, with a search for lower electronic states, 2 runs (64 to 82 atoms): 40 to 57 s each on 16 vCPUs (AMD EPYC).", "RPBE single point on a slab in our DFT code, with a search for lower electronic states, 2 runs (64 to 82 atoms): 29 to 41 s each on 16 vCPUs (AMD EPYC).", "searches for saddles and their ends with a learned potential, and not DFT (82 atoms): 31 s on one shared H100.", "rev-vdW-DF2 force constants of an adsorbate by finite differences in our DFT code, 3 runs (82 atoms): 469 to 506 s each on 16 vCPUs (AMD EPYC)."]}